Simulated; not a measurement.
{"formula": "TlAgTe", "space_group": "Pnma", "property": "point defect", "of": {"defect": "Te on Tl's site"}, "method": {"name": "HSE06 supercell at one k-point, with the atoms held where r²SCAN+rVV10 left them after a search in PBEsol, and corrected for its size", "program": "VASP 6.6.1, with our DFT code for the band gap and the permittivities, our DFT code for the step to the valence-band top, and pydefect 0.10.1 for the correction", "known_error": "This sort of defect wasn't checked systematically, but donors' levels deeper than 0.1 eV were 0.3 eV from measured ones on average, and anion vacancies' 0.5 eV. Any check of this hybrid's levels against measurement, here or in the notes, used r²SCAN's step from the supercell's highest filled level to the valence-band top. None was repeated with the hybrid's own step, which is used here. That step is calculated in our DFT code, and is taken to be the same in VASP. At its one k-point the perfect supercell has relaxed to a structure that differs by 0.09 Å (root mean square) from the crystal's own cell. The band edges are that cell's, and the supercell's may differ, so the levels' places in the gap are less sure."}, "notes": ["Charges from +3 to −1 were calculated, in a supercell of 48 atoms whose images lie 11.7 Å apart. There, at one mean-value k-point, away from Γ, VASP relaxed 18 defect structures with PBEsol, and then, with r²SCAN+rVV10, the best at each charge that the defect held. A relaxation stops, often at its first step in the second functional, once it is predicted to gain under 4 meV more in the first or 8 meV in the second, and that gain is counted. One that runs out of steps may have up to 50 meV left. The size correction (after Kumagai and Oba) uses a static permittivity of 30 to 44 by axis.", "Only the nearest neighbours are listed, so longer bonds may be left out.", "The remaining notes are on the crystal's structure and ground state.", "r²SCAN+rVV10 puts Cu's and Ag's filled d levels too high, so such a compound's gap is typically 0.6 to 1.1 eV too narrow, and can close.", "With spin–orbit coupling a gap in r²SCAN+rVV10 is usually too narrow, so it needn't be nearer the real one than the gap without."], "structure": {"cell": {"a": 8.696, "b": 4.885, "c": 7.823}, "sites": [["Tl", "4c", 0.0144, 0.25, 0.1761], ["Ag", "4c", 0.335, 0.25, 0.916], ["Te", "4c", 0.1842, 0.25, 0.6013]], "relaxed_in": "r²SCAN+rVV10", "starting_structure": "a measured one from the Crystallography Open Database"}, "values": {"host_band_gap_eV": 1.08, "stable_charges": [1, -1], "further_charges_may_be_stable": true, "transition_levels": [{"charges": "+1/-1", "above_valence_band_eV": 0.2, "below_conduction_band_eV": 0.88}]}, "ground_state": {"method": "r²SCAN+rVV10", "program": "our DFT code", "energy_above_hull_meV_per_atom": 0, "magnetic_order": "none"}, "notes_on_the_results": {"notes": ["VASP then ran HSE06 on three of the defect's structures and on the perfect cell, with the atoms held. Those are the states that were stable in r²SCAN or might become so, and the hybrid hasn't tested any other charge. The valence-band top is the perfect cell's highest level, moved by HSE06's own step from its k-point to the true top, and the gap of 1.1 eV is HSE06's by our DFT code. These values leave out spin–orbit coupling, which narrows the ground state's gap by 0.25 eV. The step from the perfect cell's highest filled level to the valence-band top is 0.26 eV, by two HSE06 runs in our DFT code on r²SCAN+rVV10's structures: the perfect supercell at its one k-point, and the crystal's own cell on a k-mesh. Having only one k-point shifts that level, usually downwards through the exact exchange, and counting the step from it cancels that error.", "As the Fermi level rises through the gap, the defect's charge goes from +1 to −1. (+1/−1) lies 0.20 eV above the valence-band top and 0.88 eV below the conduction-band bottom. It takes more than one electron at once, but there the charge 0 lies 0.07 eV higher, so near that a negative U isn't shown.", "Counting from the valence-band top, the study from r²SCAN+rVV10's energies, in the same gap, has (+1/−1) at 0.22 eV.", "At a charge of +1, it has 3 Te at 2.94 to 3.40 Å, 3 Ag at 3.12 to 3.34 Å and 1 Tl at 3.32 Å, where Tl had 6 Ag at 3.35 to 3.96 Å, 6 Te at 3.46 to 3.64 Å and 2 Tl at 3.69 Å (of which 1 Tl is now 4.13 Å away, 3 Ag are now 3.77 to 4.69 Å away and 3 Te are now 4.07 to 4.39 Å away), and lies 0.9 Å off the site. At a charge of −1, it has 1 Te at 2.80 Å, 5 Ag at 2.85 to 3.90 Å and 2 Tl at 3.25 to 3.65 Å, where Tl had 6 Ag at 3.35 to 3.96 Å, 6 Te at 3.46 to 3.64 Å and 2 Tl at 3.69 Å (of which 1 Ag is now 4.55 Å away and 5 Te are now 3.77 to 4.88 Å away), and lies 1.3 Å off the site, and one Ag atom has moved 1.3 Å towards the defect's site."]}, "run_times": {"this_property": ["Our DFT code, r²SCAN single point, 2 runs (12 atoms): 9 s (45 k-points) and 13 s (128 k-points) on 4 vCPUs (Intel Xeon 6975P-C).", "Our DFT code, r²SCAN single point with band energies, 5 runs (12 atoms, 72 k-points): from 12 s (bands at 10 k-points) to 38 s (bands at 87 k-points) on 4 vCPUs, summing to 1.9 min.", "Our DFT code, HSE06 single point with band energies (12 atoms, 54 k-points, bands at 8 k-points): 5.2 min on 16 vCPUs (AMD EPYC).", "Our DFT code, HSE06 single point (12 atoms, 54 k-points): 2.1 min on 16 vCPUs (AMD EPYC).", "Our DFT code, r²SCAN single point with band energies (12 atoms, 72 k-points, bands at 4 k-points): 17 s on 4 vCPUs (AMD EPYC).", "Our DFT code, r²SCAN DFPT Γ-point phonons, permittivity and Born charges with their ground state (12 atoms, 72 k-points, 270-point k-mesh for the density and further k-points of its own for the field's response): 3.3 min on 16 vCPUs (AMD EPYC).", "pydefect, finite-size charge corrections, 19 runs: 2 to 3 s each on 4 vCPUs, summing to 47 s.", "Our DFT code, HSE06 single point of the perfect supercell for the step to the valence-band top (48 atoms, 1 k-point): 33 s on 16 vCPUs (Intel Xeon).", "Our DFT code, HSE06 single point with band edges for the step to the valence-band top (12 atoms, 60 k-points): 36 s on 16 vCPUs (Intel Xeon).", "Its runs, timed or not, include those on the perfect crystal, and the semilocal search for the defect's structures."]}}